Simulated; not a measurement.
{"formula": "CrSi2", "space_group": "P6_222", "property": "second-order optical susceptibility", "method": {"name": "the symmetry of the structure as r²SCAN relaxed it, within 0.03 Å", "program": "dft", "known_error": "It is exact for that structure, but the relaxation can lose a weak distortion, and can't find one that the starting structure's symmetry forbids."}, "notes": ["It is zero at low frequency, since the point group allows only d₁₄ = −d₂₅, which Kleinman's symmetry forbids there. At higher frequencies d₁₄ needn't be zero.", "The remaining notes are on the crystal's structure and ground state.", "A real form can lie above another if it is made at high pressure or temperature. DFT can also misrank two forms, as r²SCAN puts rutile above anatase, and hcp Co above bcc.", "r²SCAN puts the magnetic metals Cr, Fe and Co too low in energy beside many of their compounds, so one that has been made can seem unstable, most of all where that element is among its competing phases.", "In an intermetallic compound, boride, carbide or silicide of a transition metal, the gap in r²SCAN can be too wide as well as too narrow."], "caution": "The crystal's structure or ground state is in some doubt; see the notes after the results.", "values": {"powder_d_pm_per_V": 0.0, "largest_d_with_pump_and_harmonic_polarised_alike_pm_per_V": 0.0}, "structure": {"cell": {"a": 4.365, "c": 6.314}, "sites": [["Cr", "3c", 0.5, 0, 0], ["Si", "6i", 0.1661, 0.3322, 0]], "relaxed_in": "r²SCAN", "starting_structure": "a measured one from the Crystallography Open Database"}, "ground_state": {"method": "r²SCAN", "program": "dft", "energy_above_hull_meV_per_atom": 21, "magnetic_order": "none"}, "notes_on_the_results": {"notes": ["The remaining notes are on the crystal's structure and ground state.", "The crystal lies 21 meV per atom above another structure of this formula, one from the Materials Project in space group I4/mmm."]}}